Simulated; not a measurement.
{"formula": "MoFeGe", "space_group": "F-43m", "property": "phonon spectrum", "method": {"name": "harmonic phonons by finite displacements in r²SCAN", "program": "The DFT code for the forces and phonopy 4.13 for the interpolation, with our own scripts for the force constants and sums", "known_error": "In our tests on crystals that r²SCAN makes metals without moments, the entropy at 298 K was typically 2% from the measured one and at worst 13% too low (13 crystals), the highest optical frequency at Γ, without any longitudinal shift, typically 4% and at worst 14% (14), and the zone's boundary wasn't tested."}, "notes": ["The force constants are from frozen waves at 8 distinct wavevectors, on a superlattice that is at least 15 Å across.", "The sums over the modes are given whether or not the crystal survives to each temperature, and leave out anharmonicity and thermal expansion.", "The k-points can move a metal's low modes far: in our tests a denser mesh raised one by half in one metal, and made a large imaginary one real in another.", "An instability that the Fermi surface causes between the calculated wavevectors could be missed, as could a weak one to a uniform strain.", "The Debye temperature is that of a Debye spectrum with the same mean frequency, and can lie far from the usual one, which rests on the sound waves.", "The dispersion's lines are in the reciprocal axes of the conventional cell, and run from Γ up to the wave that doubles the primitive cell. A point with * is interpolated, which is least sure for the lowest branches, and can make a real mode imaginary. Without the LO–TO splitting, its longitudinal modes may be too low at ζ = 0, and any interpolated point is less sure.", "The remaining notes are on the crystal's structure and ground state.", "r²SCAN puts the magnetic metals Cr, Fe and Co too low in energy beside many of their compounds, so one that has been made can seem unstable, most of all where that element is among its competing phases.", "In an intermetallic compound, boride, carbide or silicide of a transition metal, the gap in r²SCAN can be too wide as well as too narrow."], "caution": "Some of these results are doubtful; see the notes after them.", "values": {"has_imaginary_modes": false, "highest_frequency_cm-1": 393, "optical_frequencies_at_gamma_cm-1": [222, 222, 222, 297, 297, 297], "frequencies_at_zone_boundary_cm-1": {"X": [142, 142, 148, 231, 231, 281, 283, 283, 365], "L": [156, 156, 203, 203, 227, 244, 289, 289, 347]}, "dispersion_cm-1": {"(ζ, 0, 0)": {"ζ = 0": [0, 0, 0, 222, 222, 222, 297, 297, 297], "ζ = 1/4*": [51, 51, 98, 218, 229, 229, 295, 295, 342], "ζ = 1/2": [95, 95, 180, 200, 240, 240, 284, 284, 391], "ζ = 3/4*": [128, 128, 165, 238, 238, 249, 280, 280, 384], "ζ = 1": [142, 142, 148, 231, 231, 281, 283, 283, 365]}, "(ζ, ζ, 0)": {"ζ = 0": [0, 0, 0, 222, 222, 222, 297, 297, 297], "ζ = 1/4*": [74, 74, 133, 217, 225, 237, 296, 297, 362], "ζ = 1/2": [131, 147, 196, 205, 224, 257, 292, 296, 349], "ζ = 3/4*": [148, 161, 169, 211, 245, 266, 287, 297, 339], "ζ = 1": [142, 142, 148, 231, 231, 281, 283, 283, 365]}, "(ζ, ζ, ζ)": {"ζ = 0": [0, 0, 0, 222, 222, 222, 297, 297, 297], "ζ = 1/8*": [45, 45, 85, 222, 222, 228, 297, 297, 333], "ζ = 1/4": [92, 92, 158, 222, 222, 234, 294, 294, 378], "ζ = 3/8*": [134, 134, 211, 213, 213, 235, 290, 290, 369], "ζ = 1/2": [156, 156, 203, 203, 227, 244, 289, 289, 347]}}, "density_of_states": {"bin_width_cm-1": 20, "percent_of_modes": [0, 0, 0, 1, 2, 3, 5, 12, 5, 6, 9, 13, 9, 2, 22, 0, 3, 4, 4, 1]}, "mean_frequency_cm-1": 231, "mean_frequency_by_element_cm-1": {"Mo": 208, "Fe": 278, "Ge": 207}, "debye_temperature_of_the_mean_frequency_K": 443, "widest_gap_cm-1": 0, "zero_point_energy_meV_per_atom": 43.0, "vibrational_free_energy_meV_per_atom": {"50 K": 43, "100 K": 41, "200 K": 30, "298 K": 8, "600 K": -99, "1000 K": -299}, "vibrational_entropy_J_per_K_mol_atoms": {"50 K": 1.0, "100 K": 5.6, "200 K": 16.6, "298 K": 25.1, "600 K": 41.5, "1000 K": 54.0}, "isochoric_heat_capacity_J_per_K_mol_atoms": {"50 K": 3.0, "100 K": 11.3, "200 K": 19.7, "298 K": 22.3, "600 K": 24.3, "1000 K": 24.7}, "isochoric_specific_heat_at_298_K_J_per_g_K": 0.299, "mean_on_site_force_constant_N_per_m": {"Mo": 264, "Fe": 272, "Ge": 199}, "rms_displacement_along_one_axis_at_298_K_Å": {"Mo": 0.053, "Fe": 0.055, "Ge": 0.06}, "rms_displacement_along_one_axis_at_0_K_Å": {"Mo": 0.031, "Fe": 0.035, "Ge": 0.035}}, "structure": {"cell": {"a": 5.581}, "sites": [["Mo", "4a", 0, 0, 0], ["Fe", "4c", 0.25, 0.25, 0.25], ["Ge", "4b", 0.5, 0.5, 0.5]], "relaxed_in": "r²SCAN", "starting_structure": "a calculated one from the Alexandria database"}, "ground_state": {"method": "r²SCAN", "program": "dft", "energy_above_hull_meV_per_atom": 70, "magnetic_order": "none"}, "notes_on_the_results": {"notes": ["With so small a gap the electrons are smeared by 0.15 eV, as a metal's are, which can put some of them across it.", "The band gap in r²SCAN is too small for Born charges, so the LO–TO splitting is left out near Γ, and the top of each band of modes may be too low. So may the highest frequency, and any gap between the bands may be too wide or not be real.", "The zone's boundary is listed only where a wave doubles the cell. The softest mode there has 53% of its kinetic energy on Ge, 36% on Mo and 11% on Fe, and moves the atoms mostly across the wavevector. Ge moves furthest.", "The spectrum has no gap wider than 6 cm⁻¹.", "It's calculated as a metal, without LO–TO splitting, so if the real crystal has a gap, the top of each band of modes may be too low."]}, "run_times": {"this_property": ["r²SCAN single point (3 atoms, 16×16×16 k-mesh): 9 s on 4 vCPUs (AMD EPYC).", "r²SCAN single point, 23 runs: from 18 s (3 atoms, 16×16×16 k-mesh) to 81 s (12 atoms, 1,024 k-points) on 16 vCPUs (AMD EPYC), summing to 21 min.", "phonopy, phonon spectrum and thermal properties from given force constants (3 atoms): 2 s on 4 vCPUs (AMD EPYC).", "phonopy, phonon density of states from given force constants (3 atoms): 2 s on 4 vCPUs (AMD EPYC).", "phonopy, phonon dispersion from given force constants (3 atoms): 2 s on 4 vCPUs (AMD EPYC).", "Together these used 5.7 vCPU-hours."]}}